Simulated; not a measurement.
{"material": "amorphous B₇₀N₃₀ at 2.633 g/cm³", "nominal_atomic_percent": {"B": 70.0, "N": 30.0}, "how_its_cells_were_made": "Learned potentials (NEPs) cooled 6 melts of about 100 atoms (starting temperature 4000 K) at 8.7 to 8.8 K/ps, at the stated density. Of several coolings of each, the amorphous one of lowest energy was annealed by the learned potential PET-MAD. The amorphous ones were 3 from NEP89. VASP, in r²SCAN+rVV10 without spin, then relaxed each glass's atoms at 0 K. Springs hindered gas molecules from forming while it was hot. The density is an input. So fast a quench leaves far more dangling bonds than a real film has, and the composition may really crystallise or unmix.", "cell": "Number 1 of 3. One cell's values scatter about the glass's.", "atoms_in_the_cell": {"B": 70, "N": 30}, "structure": {"method": "A learned potential's quench, last relaxed in r²SCAN+rVV10 by our DFT code.", "cubic_cell_side_angstrom": 9.054, "positions_angstrom": {"B": [[6.57, 4.05, 7.31], [2.53, 3.83, 5.17], [1.83, 4.82, 3.61], [7.36, 2.47, 8.94], [1.89, 1.49, 2.92], [1.87, 7.88, 6.32], [3.08, 2.58, 2.49], [2.25, 6.4, 5.53], [1.41, 3.1, 2.15], [8.48, 7.65, 6.55], [3.56, 2.36, 7.77], [6.64, 4.3, 0.83], [8.67, 3.42, 0.28], [6.22, 7.58, 8.27], [8.24, 5.2, 5.96], [4.61, 2.74, 3.56], [1.72, 0.25, 1.71], [8.79, 2.7, 5.47], [4.59, 3.36, 8.82], [3.99, 0.97, 9.04], [3.64, 4.94, 8.33], [0.38, 0.45, 4.45], [1.27, 2.79, 0.47], [5.05, 2.2, 6.54], [4.7, 7.59, 2.33], [1.7, 2.34, 5.44], [3.7, 6.74, 8.54], [5.53, 5.24, 1.92], [8.61, 5.06, 8.39], [4.48, 1.61, 4.91], [0.48, 2.22, 6.83], [2.39, 3.53, 8.47], [5.0, 4.61, 3.61], [3.56, 5.3, 6.68], [1.11, 0.94, 0.21], [5.05, 5.95, 4.74], [2.28, 7.07, 3.1], [8.37, 4.3, 3.64], [6.5, 3.32, 2.18], [1.3, 6.73, 0.19], [2.06, 2.08, 7.12], [8.33, 7.8, 0.9], [6.76, 7.24, 0.77], [5.53, 3.68, 4.88], [8.58, 0.36, 0.3], [0.81, 0.71, 7.52], [6.75, 0.27, 7.79], [4.29, 4.79, 0.81], [2.82, 0.67, 7.77], [0.08, 6.69, 4.26], [2.56, 8.9, 0.32], [7.67, 8.38, 3.2], [6.05, 7.99, 5.57], [3.39, 2.48, 5.93], [1.08, 7.98, 2.44], [1.66, 4.84, 7.62], [6.93, 6.87, 3.29], [0.72, 3.37, 8.03], [7.72, 1.79, 3.49], [5.51, 0.43, 5.61], [8.89, 5.54, 1.94], [3.81, 5.3, 2.48], [3.34, 4.03, 3.53], [5.09, 9.02, 8.29], [3.05, 0.78, 5.23], [4.21, 2.39, 1.25], [5.78, 0.86, 2.47], [4.39, 7.75, 6.37], [3.47, 0.79, 1.77], [0.72, 1.66, 1.6]], "N": [[0.64, 8.47, 6.74], [5.87, 3.43, 6.21], [1.76, 1.06, 4.45], [3.96, 6.37, 5.71], [7.63, 4.96, 7.27], [1.63, 6.21, 4.14], [7.12, 0.61, 2.87], [7.55, 3.15, 3.08], [5.95, 6.74, 1.99], [8.47, 4.08, 5.09], [0.78, 4.34, 2.73], [6.1, 6.85, 4.6], [6.18, 3.47, 8.64], [0.04, 8.24, 3.71], [8.49, 1.53, 4.63], [7.13, 8.02, 7.05], [8.62, 6.54, 5.63], [0.44, 6.93, 1.4], [4.75, 7.56, 7.86], [5.43, 2.29, 2.24], [7.47, 1.09, 8.76], [5.64, 0.9, 7.03], [8.11, 4.84, 0.76], [4.66, 9.03, 2.31], [3.58, 6.76, 2.66], [3.08, 8.78, 6.44], [2.57, 7.42, 9.05], [2.17, 5.01, 6.2], [8.15, 5.84, 3.25], [0.81, 5.85, 8.28]]}}, "density": {"method": "It's an input.", "g_per_cm3": 2.63}, "pressure": {"method": "The static pressure at that density, in r²SCAN+rVV10 by our DFT code.", "known_error": "It was within 1.5 GPa of VASP's in 19 films. It depends on the quench, and isn't a prediction of a deposited film's stress.", "gpa": 2.0}, "thermal_conductivity": {"method": "Calculated by the harmonic theory of Allen and Feldman, in r²SCAN+rVV10 without spin, by our plane-wave PAW DFT code. That relaxed the cell's atoms again at its volume, to 0.003 eV/Å, and found its force constants by perturbation theory, at 500 eV and the k-point (¼, ¼, ¼). They were interpolated to 4×4×4 wavevectors, with the long-ranged forces of the Born charges. A mode's diffusivity sums its couplings to the others by the heat flux, and we gave that sum's delta function a Gaussian's standard deviation of 2.3 meV, which is four spacings of the lower half of the modes. The modes have Bose–Einstein statistics, and the structure is frozen at every temperature. Anharmonicity, the long free paths of sound waves, any electrons' heat and a film's interfaces are left out.", "known_error": "It failed its check, and can read far too low. For 17 films of silicon nitride, silicon and carbon at room temperature, it gave a median 0.7 of the measured value, and 0.4 to 1.0 for eight in ten. It told them apart no better than one constant does. Hydrogenated silicon came out at a third of the measured value, and a bulk diamond-like carbon at under a tenth. Three carbon films read 0.8 to 1.5 at room temperature, and 0.4 to 0.9 at 100 K.", "cautions": ["Some of these results are doubtful; see the notes after them."], "at_300_k_w_per_m_k": 1.76, "along_x_y_and_z_at_300_k_w_per_m_k": [1.71, 1.92, 1.63], "by_temperature_w_per_m_k": {"100 K": 0.435, "150 K": 0.816, "200 K": 1.18, "250 K": 1.5, "300 K": 1.76, "400 K": 2.12, "500 K": 2.34, "600 K": 2.49}, "notes_on_the_results": {"cautions": ["In this cell, halving or doubling the Gaussian changes the value at 100 K by 22%."]}}, "dielectric_response": {"method": "Perturbation theory in r²SCAN+rVV10 by our DFT code, on a shifted 2×2×2 mesh, with the ions' part from the harmonic modes at Γ. One soft mode can dominate that part in a cell.", "known_error": "These weren't checked against measurements, and defect levels in a quenched cell's gap can inflate them. In 16 cells the electronic constant was a median 7% above that of a method in VASP, and the static one 11%.", "electronic_dielectric_constant": 10.7, "static_dielectric_constant": 16.6, "mean_born_charges_e": {"B": 1.01, "N": -2.37}}, "notes_on_the_results": {"remarks": ["3 of the 6 melts ended with crystallites or stacked layers, and are left out."]}, "run_times": ["r²SCAN+rVV10 relaxation, perturbation theory with a field and Allen–Feldman sums in our DFT code (100 atoms): 387 s on 16 vCPUs (AMD EPYC)."]}